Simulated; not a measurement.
{"material": "amorphous Sr₀.₈Zr₀.₂O₀.₈₇N₀.₂₂ on Si₃Ge", "family": "amorphous insulators on silicon, germanium and other cubic channels", "design": {"channel": "Si3Ge", "host": "Sr", "guest": "Zr", "share": 0.2, "nitrogen": 0.2}, "what": "one periodic stack of amorphous Sr₀.₈Zr₀.₂O₀.₈₇N₀.₂₂ and Si₃Ge(001), with two interfaces", "formula": "Sr44Zr11Ge24N14O61Si64", "method": "A stack is periodic, with two abrupt interfaces on Si₃Ge(001), and has no native oxide, interlayer, hydrogen or fixed charge. The insulator has just enough extra anions to take the electrons of the faces' cut bonds. The channel is an unstrained, ordered cell of eight atoms, and not a random alloy. The insulator was melted and quenched between the faces by the learned potential PET-MAD, with every mass set to 25 u, under restraints that keep the channel whole, its back bonds free of anions, the anions apart and the film unpolarised. Then r²SCAN relaxed it for up to about eight steps at one k-point, with the channel's inner planes held, and lined up the two sides by the potentials at their atoms. The insulator's edges are medians over 5 cells of the glass alone, which PET-MAD quenched and r²SCAN relaxed. They are from PBE0 with 1/ε∞ of exact exchange, in one snapshot of PET-MAD's zero-point and 300 K vibrations. The channel's edges are HSE06's at r²SCAN's lattice, with the valence edge raised as spin–orbit coupling raises r²SCAN's. The code is our DFT code, but for the channel's lattice and spin–orbit shift and the glass's ε∞, which are VASP's.", "check_against_measurements": {"summary": "This method failed its check, against internal photoemission from one group on 12 channels and photoemission from seven groups on silicon. Between channels, a change in the insulator's conduction edge over the channel's valence edge was 0.68 eV off (root mean square), where 0.5 was allowed and predicting no change gives 0.70. A change of insulator was 0.69 eV off for electrons, against 0.64, and 0.87 for holes, against 0.92. Without silica, both were about twice as far off as predicting no change. Against internal photoemission, the conduction edges of insulators other than silica lay 0.5 eV too low on silicon, on average, and 0.5 eV too high on germanium. Barriers for holes were 0.7 eV too high on average, and Al₂O₃'s and HfO₂'s on silicon 0.9 to 2.3 eV too high. Nine of the alloy channels weren't compared, SiGe among them. The channel's gap, which the barrier for electrons subtracts, is unchecked, as are the density, the permittivity and the bonds.", "properties": {}}, "caveats": ["The potential feels no long-range field, and it sets where the ions near the interface end up, and so the interface's dipole. Melting eight pairs again in r²SCAN moved their mean barriers by up to 0.7 eV, and the standard errors leave that out.", "A stack has a gap if r²SCAN gives it over 0.3 eV at its one k-point. The others are averaged in, and the mean is unsound if they are the majority.", "By our own rule, a cell is partly crystallised if its cations' strongest Bragg peak is over half a perfect crystal's. Glassy ones have 0.15 to 0.4 of it, and some lie between.", "The hybrid's gaps of these glasses can miss those of real films by about 2 eV either way. Silica's is 9.9 eV against a measured 8.9 (Afanas'ev and Stesmans, 2000)."], "this_stack": {"electron_barrier_ev": null, "hole_barrier_ev": null, "r2scan_gap_at_one_k_point_ev": 0.136}, "mean_of_all_stacks": {"electron_barrier_ev": null, "hole_barrier_ev": null, "percent_with_a_gap": 40.0}, "partly_crystallised": false, "strongest_bragg_peak_of_the_cations": 0.3, "mean_atom_of_the_channel_faces": {"bonds_to_insulator_anions": 1.938, "bonds_to_insulator_cations": 0.0, "bonds_along_the_face": 0.0, "share_with_under_four_bonds": 0.062}, "largest_force_left_ev_angstrom": 0.625, "quench_ps": 14.1, "structure_from_learned_potential": {"lattice_angstrom": [[10.99, 0.0, 0.0], [0.0, 10.99, 0.0], [0.0, 0.0, 35.77]], "sites_fractional": [["Si", 0.0049, 0.0293, 0.3914], ["Si", 0.2363, 0.2283, 0.3871], ["Si", 0.0189, 0.5331, 0.3881], ["Si", 0.2388, 0.7311, 0.3893], ["Si", 0.5126, 0.0362, 0.3806], ["Si", 0.7386, 0.2372, 0.3818], ["Si", 0.5179, 0.5345, 0.3841], ["Si", 0.739, 0.7245, 0.3821], ["Ge", 0.1244, 0.3785, 0.3513], ["Si", 0.3709, 0.1348, 0.3436], ["Ge", 0.1205, 0.8783, 0.3525], ["Si", 0.3748, 0.6343, 0.3467], ["Ge", 0.6202, 0.3792, 0.3468], ["Si", 0.8839, 0.1322, 0.3459], ["Ge", 0.6219, 0.8752, 0.348], ["Si", 0.882, 0.6258, 0.3448], ["Si", 0.0043, 0.2563, 0.3079], ["Ge", 0.2467, 0.997, 0.3085], ["Si", 0.0035, 0.7556, 0.3084], ["Ge", 0.2523, 0.5003, 0.3089], ["Si", 0.4993, 0.2544, 0.3064], ["Ge", 0.7542, 0.0018, 0.3082], ["Si", 0.4991, 0.7528, 0.3074], ["Ge", 0.7527, 0.5008, 0.3071], ["Si", 0.1236, 0.1264, 0.2688], ["Si", 0.3764, 0.3736, 0.2688], ["Si", 0.1236, 0.6264, 0.2688], ["Si", 0.3764, 0.8736, 0.2688], ["Si", 0.6236, 0.1264, 0.2688], ["Si", 0.8764, 0.3736, 0.2688], ["Si", 0.6236, 0.6264, 0.2688], ["Si", 0.8764, 0.8736, 0.2688], ["Si", 0.9986, 0.0014, 0.2313], ["Si", 0.2514, 0.2486, 0.2313], ["Si", 0.9986, 0.5014, 0.2313], ["Si", 0.2514, 0.7486, 0.2313], ["Si", 0.4986, 0.0014, 0.2313], ["Si", 0.7514, 0.2486, 0.2313], ["Si", 0.4986, 0.5014, 0.2313], ["Si", 0.7514, 0.7486, 0.2313], ["Ge", 0.1236, 0.3736, 0.1929], ["Si", 0.3764, 0.1264, 0.1929], ["Ge", 0.1236, 0.8736, 0.1929], ["Si", 0.3764, 0.6264, 0.1929], ["Ge", 0.6236, 0.3736, 0.1929], ["Si", 0.8764, 0.1264, 0.1929], ["Ge", 0.6236, 0.8736, 0.1929], ["Si", 0.8764, 0.6264, 0.1929], ["Si", 0.9986, 0.2486, 0.1536], ["Ge", 0.2514, 0.0014, 0.1536], ["Si", 0.9986, 0.7486, 0.1536], ["Ge", 0.2514, 0.5014, 0.1536], ["Si", 0.4986, 0.2486, 0.1536], ["Ge", 0.7514, 0.0014, 0.1536], ["Si", 0.4986, 0.7486, 0.1536], ["Ge", 0.7514, 0.5014, 0.1536], ["Si", 0.1236, 0.1264, 0.1152], ["Si", 0.3764, 0.3736, 0.1152], ["Si", 0.1236, 0.6264, 0.1152], ["Si", 0.3764, 0.8736, 0.1152], ["Si", 0.6236, 0.1264, 0.1152], ["Si", 0.8764, 0.3736, 0.1152], ["Si", 0.6236, 0.6264, 0.1152], ["Si", 0.8764, 0.8736, 0.1152], ["Si", 0.9977, 0.0, 0.0766], ["Si", 0.2549, 0.2472, 0.0768], ["Si", 0.0021, 0.4972, 0.0766], ["Si", 0.2484, 0.7507, 0.0784], ["Si", 0.5012, 0.0012, 0.0769], ["Si", 0.7551, 0.2453, 0.0778], ["Si", 0.5034, 0.497, 0.0771], ["Si", 0.7527, 0.7463, 0.0761], ["Ge", 0.1264, 0.3658, 0.0371], ["Si", 0.3865, 0.1324, 0.0385], ["Ge", 0.1187, 0.8692, 0.0386], ["Si", 0.3771, 0.6273, 0.0419], ["Ge", 0.6326, 0.3695, 0.0397], ["Si", 0.8747, 0.1233, 0.0371], ["Ge", 0.6273, 0.8753, 0.0377], ["Si", 0.8727, 0.6148, 0.0384], ["Si", 0.9828, 0.2585, 0.9975], ["Ge", 0.2599, 0.9933, 0.0011], ["Si", 0.0082, 0.7199, 0.9995], ["Ge", 0.2378, 0.5274, 0.9997], ["Si", 0.5288, 0.2463, 0.9956], ["Ge", 0.7211, 0.0284, 0.9948], ["Si", 0.4755, 0.7689, 0.0034], ["Ge", 0.7722, 0.4662, 0.994], ["O", 0.6811, 0.0392, 0.5015], ["Sr", 0.5116, 0.4077, 0.7856], ["Sr", 0.251, 0.5487, 0.6962], ["O", 0.9568, 0.0054, 0.5702], ["Zr", 0.5963, 0.7052, 0.8502], ["Zr", 0.7323, 0.2357, 0.8], ["O", 0.5662, 0.4633, 0.6099], ["Zr", 0.3672, 0.1885, 0.8533], ["O", 0.1336, 0.9108, 0.5004], ["O", 0.9895, 0.9804, 0.8715], ["O", 0.8616, 0.37, 0.6949], ["O", 0.3663, 0.3948, 0.7319], ["O", 0.344, 0.6762, 0.6508], ["O", 0.2695, 0.0967, 0.6325], ["N", 0.0054, 0.8742, 0.7523], ["O", 0.0193, 0.6276, 0.7109], ["N", 0.6083, 0.1317, 0.9763], ["O", 0.7611, 0.2872, 0.4235], ["Sr", 0.8942, 0.7933, 0.6944], ["O", 0.4616, 0.5021, 0.4252], ["Sr", 0.2654, 0.0049, 0.4507], ["O", 0.2914, 0.3833, 0.5625], ["O", 0.1233, 0.6368, 0.3989], ["Zr", 0.5095, 0.5165, 0.9464], ["Sr", 0.8453, 0.5067, 0.745], ["O", 0.5208, 0.7116, 0.9636], ["Sr", 0.0161, 0.7977, 0.456], ["Sr", 0.6374, 0.0888, 0.9065], ["Sr", 0.7082, 0.4184, 0.88], ["O", 0.5662, 0.2045, 0.5773], ["Zr", 0.7545, 0.2252, 0.6999], ["N", 0.9395, 0.0088, 0.4325], ["Sr", 0.5639, 0.6716, 0.6509], ["Sr", 0.9227, 0.0481, 0.5064], ["Sr", 0.3216, 0.5209, 0.8589], ["O", 0.5152, 0.9499, 0.5574], ["Sr", 0.3371, 0.8457, 0.5256], ["Sr", 0.4936, 0.725, 0.7577], ["O", 0.2596, 0.7259, 0.7523], ["O", 0.4188, 0.1003, 0.901], ["O", 0.9806, 0.8273, 0.6365], ["Sr", 0.9521, 0.5471, 0.8406], ["O", 0.4827, 0.6077, 0.8149], ["N", 0.5868, 0.2039, 0.8381], ["O", 0.7724, 0.9698, 0.9505], ["Sr", 0.1878, 0.341, 0.7684], ["O", 0.2172, 0.8226, 0.5798], ["O", 0.8005, 0.7652, 0.421], ["Sr", 0.9995, 0.9798, 0.9403], ["O", 0.6435, 0.808, 0.8053], ["O", 0.1294, 0.1247, 0.3982], ["Zr", 0.5325, 0.1104, 0.5265], ["N", 0.6124, 0.2097, 0.6605], ["Sr", 0.6967, 0.9562, 0.4395], ["O", 0.604, 0.5789, 0.4943], ["Sr", 0.6496, 0.9349, 0.709], ["O", 0.753, 0.4186, 0.8027], ["O", 0.7572, 0.6436, 0.8657], ["Sr", 0.0218, 0.1778, 0.8497], ["O", 0.3739, 0.8692, 0.9903], ["Sr", 0.3425, 0.3076, 0.6202], ["Sr", 0.2681, 0.2969, 0.4999], ["Sr", 0.0152, 0.3604, 0.563], ["O", 0.3231, 0.7144, 0.8887], ["O", 0.912, 0.3468, 0.8728], ["O", 0.3386, 0.3345, 0.8178], ["Sr", 0.7417, 0.7453, 0.9362], ["Zr", 0.662, 0.3097, 0.6143], ["O", 0.6432, 0.883, 0.6444], ["Sr", 0.522, 0.2809, 0.4363], ["O", 0.049, 0.7388, 0.8187], ["O", 0.2216, 0.2568, 0.8822], ["N", 0.131, 0.1398, 0.7367], ["O", 0.5889, 0.8559, 0.883], ["Sr", 0.1746, 0.8716, 0.8567], ["O", 0.1732, 0.8581, 0.9242], ["Sr", 0.9704, 0.5, 0.6461], ["Zr", 0.9662, 0.0568, 0.7466], ["Sr", 0.1662, 0.0488, 0.5582], ["O", 0.0618, 0.1985, 0.9631], ["O", 0.8638, 0.7544, 0.5035], ["O", 0.1647, 0.3939, 0.6516], ["Sr", 0.0932, 0.1948, 0.6706], ["O", 0.3548, 0.0793, 0.5109], ["Zr", 0.1877, 0.6788, 0.9271], ["Sr", 0.6654, 0.8183, 0.5257], ["O", 0.52, 0.8131, 0.476], ["Sr", 0.2516, 0.9614, 0.7595], ["O", 0.4701, 0.0239, 0.4234], ["O", 0.2939, 0.2579, 0.4277], ["Sr", 0.4973, 0.0218, 0.619], ["N", 0.8744, 0.112, 0.796], ["O", 0.5086, 0.2784, 0.5008], ["O", 0.3044, 0.5352, 0.9516], ["Sr", 0.4073, 0.8856, 0.9221], ["O", 0.5195, 0.5316, 0.8913], ["N", 0.1184, 0.6277, 0.9826], ["Sr", 0.7919, 0.5875, 0.4629], ["O", 0.9406, 0.7774, 0.9637], ["O", 0.465, 0.9652, 0.7434], ["Sr", 0.4466, 0.1988, 0.715], ["Sr", 0.8741, 0.8818, 0.822], ["O", 0.9613, 0.4922, 0.4273], ["O", 0.6667, 0.7048, 0.7125], ["Sr", 0.9814, 0.2702, 0.4425], ["Sr", 0.5016, 0.451, 0.5413], ["O", 0.3611, 0.6212, 0.5121], ["Zr", 0.4612, 0.6486, 0.4679], ["O", 0.839, 0.3304, 0.6083], ["N", 0.8601, 0.068, 0.6967], ["O", 0.0458, 0.5148, 0.7794], ["Sr", 0.8416, 0.9913, 0.6246], ["O", 0.2955, 0.77, 0.4292], ["O", 0.6344, 0.127, 0.3883], ["N", 0.6966, 0.519, 0.9521], ["O", 0.1028, 0.5742, 0.891], ["N", 0.0533, 0.237, 0.5067], ["Sr", 0.5386, 0.998, 0.8075], ["Sr", 0.1995, 0.8566, 0.643], ["Sr", 0.29, 0.2145, 0.9454], ["Zr", 0.0852, 0.6986, 0.7639], ["N", 0.6485, 0.2264, 0.7478], ["O", 0.3151, 0.0392, 0.8243], ["O", 0.6338, 0.6243, 0.3968], ["N", 0.4679, 0.3429, 0.9644], ["Sr", 0.0014, 0.777, 0.5642], ["Sr", 0.2503, 0.5941, 0.5871], ["O", 0.04, 0.5654, 0.5845], ["Sr", 0.0296, 0.3957, 0.9247], ["N", 0.8908, 0.3632, 0.9791]]}, "structure_after_r2scan": {"lattice_angstrom": [[10.99, 0.0, 0.0], [0.0, 10.99, 0.0], [0.0, 0.0, 35.77]], "sites_fractional": [["Si", 0.004, 0.0271, 0.3916], ["Si", 0.2392, 0.2252, 0.388], ["Si", 0.0185, 0.5319, 0.3876], ["Si", 0.2444, 0.7225, 0.39], ["Si", 0.51, 0.0308, 0.3803], ["Si", 0.7323, 0.2294, 0.3844], ["Si", 0.5135, 0.5321, 0.3809], ["Si", 0.7362, 0.721, 0.3811], ["Ge", 0.125, 0.3758, 0.3519], ["Si", 0.371, 0.1331, 0.3436], ["Ge", 0.1228, 0.8754, 0.3541], ["Si", 0.3733, 0.6336, 0.3443], ["Ge", 0.62, 0.3731, 0.3476], ["Si", 0.8807, 0.1299, 0.3472], ["Ge", 0.6226, 0.8755, 0.3473], ["Si", 0.8817, 0.6246, 0.3444], ["Si", 0.0017, 0.2543, 0.3085], ["Ge", 0.246, 0.9959, 0.3086], ["Si", 0.004, 0.7545, 0.3084], ["Ge", 0.25, 0.4982, 0.3081], ["Si", 0.4988, 0.2528, 0.3063], ["Ge", 0.754, 0.002, 0.308], ["Si", 0.4993, 0.7537, 0.3066], ["Ge", 0.7513, 0.4983, 0.3073], ["Si", 0.1236, 0.1264, 0.2688], ["Si", 0.3764, 0.3736, 0.2688], ["Si", 0.1236, 0.6264, 0.2688], ["Si", 0.3764, 0.8736, 0.2688], ["Si", 0.6236, 0.1264, 0.2688], ["Si", 0.8764, 0.3736, 0.2688], ["Si", 0.6236, 0.6264, 0.2688], ["Si", 0.8764, 0.8736, 0.2688], ["Si", 0.9986, 0.0014, 0.2313], ["Si", 0.2514, 0.2486, 0.2313], ["Si", 0.9986, 0.5014, 0.2313], ["Si", 0.2514, 0.7486, 0.2313], ["Si", 0.4986, 0.0014, 0.2313], ["Si", 0.7514, 0.2486, 0.2313], ["Si", 0.4986, 0.5014, 0.2313], ["Si", 0.7514, 0.7486, 0.2313], ["Ge", 0.1236, 0.3736, 0.1929], ["Si", 0.3764, 0.1264, 0.1929], ["Ge", 0.1236, 0.8736, 0.1929], ["Si", 0.3764, 0.6264, 0.1929], ["Ge", 0.6236, 0.3736, 0.1929], ["Si", 0.8764, 0.1264, 0.1929], ["Ge", 0.6236, 0.8736, 0.1929], ["Si", 0.8764, 0.6264, 0.1929], ["Si", 0.9986, 0.2486, 0.1536], ["Ge", 0.2514, 0.0014, 0.1536], ["Si", 0.9986, 0.7486, 0.1536], ["Ge", 0.2514, 0.5014, 0.1536], ["Si", 0.4986, 0.2486, 0.1536], ["Ge", 0.7514, 0.0014, 0.1536], ["Si", 0.4986, 0.7486, 0.1536], ["Ge", 0.7514, 0.5014, 0.1536], ["Si", 0.1236, 0.1264, 0.1152], ["Si", 0.3764, 0.3736, 0.1152], ["Si", 0.1236, 0.6264, 0.1152], ["Si", 0.3764, 0.8736, 0.1152], ["Si", 0.6236, 0.1264, 0.1152], ["Si", 0.8764, 0.3736, 0.1152], ["Si", 0.6236, 0.6264, 0.1152], ["Si", 0.8764, 0.8736, 0.1152], ["Si", 0.9981, 0.9977, 0.0765], ["Si", 0.2565, 0.2469, 0.0768], ["Si", 0.0021, 0.4949, 0.0764], ["Si", 0.2464, 0.7508, 0.078], ["Si", 0.5023, 0.0015, 0.0768], ["Si", 0.7551, 0.2445, 0.0773], ["Si", 0.5015, 0.4982, 0.0775], ["Si", 0.7518, 0.7458, 0.0763], ["Ge", 0.1261, 0.363, 0.0367], ["Si", 0.3895, 0.1344, 0.0384], ["Ge", 0.115, 0.8653, 0.0374], ["Si", 0.374, 0.625, 0.0417], ["Ge", 0.63, 0.3708, 0.0402], ["Si", 0.8738, 0.1193, 0.0371], ["Ge", 0.6263, 0.8726, 0.0373], ["Si", 0.8696, 0.6114, 0.0391], ["Si", 0.9824, 0.2539, 0.9979], ["Ge", 0.2588, 0.9896, 0.999], ["Si", 0.0028, 0.7163, 0.9988], ["Ge", 0.2333, 0.5266, 0.9998], ["Si", 0.5258, 0.2447, 0.9943], ["Ge", 0.72, 0.0242, 0.9941], ["Si", 0.4732, 0.7651, 0.0036], ["Ge", 0.7724, 0.4648, 0.992], ["O", 0.6571, 0.0358, 0.5006], ["Sr", 0.481, 0.3874, 0.7804], ["Sr", 0.2268, 0.5302, 0.6925], ["O", 0.9044, 0.9664, 0.5589], ["Zr", 0.5767, 0.6898, 0.8489], ["Zr", 0.7036, 0.2181, 0.799], ["O", 0.5829, 0.4555, 0.6099], ["Zr", 0.3542, 0.1738, 0.8519], ["O", 0.1389, 0.8836, 0.4968], ["O", 0.9777, 0.9667, 0.8698], ["O", 0.7883, 0.3764, 0.6922], ["O", 0.3366, 0.3712, 0.727], ["O", 0.3366, 0.6446, 0.6463], ["O", 0.3002, 0.0739, 0.6486], ["N", 0.9525, 0.8473, 0.7481], ["O", 0.9979, 0.6106, 0.7024], ["N", 0.6108, 0.1328, 0.9764], ["O", 0.7644, 0.2847, 0.4253], ["Sr", 0.8935, 0.7895, 0.6818], ["O", 0.4475, 0.5003, 0.4205], ["Sr", 0.2588, 0.9927, 0.4482], ["O", 0.2796, 0.3694, 0.5657], ["O", 0.1249, 0.6331, 0.399], ["Zr", 0.5045, 0.5135, 0.9456], ["Sr", 0.7928, 0.518, 0.7421], ["O", 0.5168, 0.7059, 0.9638], ["Sr", 0.0014, 0.7903, 0.454], ["Sr", 0.6219, 0.0763, 0.9061], ["Sr", 0.6932, 0.4078, 0.8761], ["O", 0.5592, 0.1952, 0.5789], ["Zr", 0.719, 0.2114, 0.7022], ["N", 0.941, 0.0078, 0.4334], ["Sr", 0.5598, 0.6427, 0.6514], ["Sr", 0.8818, 0.0707, 0.5008], ["Sr", 0.3102, 0.4968, 0.8597], ["O", 0.5117, 0.9381, 0.5605], ["Sr", 0.3427, 0.8303, 0.5253], ["Sr", 0.4603, 0.7048, 0.7572], ["O", 0.2275, 0.7085, 0.7455], ["O", 0.4027, 0.0857, 0.9006], ["O", 0.0082, 0.8905, 0.6381], ["Sr", 0.9423, 0.5364, 0.8383], ["O", 0.4623, 0.5863, 0.8139], ["N", 0.5601, 0.1923, 0.8386], ["O", 0.766, 0.9646, 0.9494], ["Sr", 0.1591, 0.3236, 0.7643], ["O", 0.2095, 0.8084, 0.5766], ["O", 0.7948, 0.7583, 0.4209], ["Sr", 0.9926, 0.9725, 0.9399], ["O", 0.6134, 0.7938, 0.8029], ["O", 0.1284, 0.1238, 0.3985], ["Zr", 0.5139, 0.0999, 0.5292], ["N", 0.5912, 0.191, 0.66], ["Sr", 0.6647, 0.9282, 0.4413], ["O", 0.5866, 0.515, 0.4849], ["Sr", 0.6484, 0.8992, 0.7146], ["O", 0.7234, 0.3993, 0.7977], ["O", 0.7449, 0.633, 0.8589], ["Sr", 0.0048, 0.163, 0.846], ["O", 0.376, 0.8691, 0.9901], ["Sr", 0.3309, 0.2888, 0.6244], ["Sr", 0.2614, 0.2839, 0.5008], ["Sr", 0.0189, 0.3472, 0.5664], ["O", 0.3104, 0.6995, 0.8862], ["O", 0.899, 0.3355, 0.8696], ["O", 0.3117, 0.3129, 0.8136], ["Sr", 0.7333, 0.7414, 0.9347], ["Zr", 0.6587, 0.2924, 0.6166], ["O", 0.6648, 0.8596, 0.6474], ["Sr", 0.5343, 0.3061, 0.4421], ["O", 0.0375, 0.7291, 0.8141], ["O", 0.217, 0.2576, 0.8824], ["N", 0.1073, 0.112, 0.7393], ["O", 0.5794, 0.8385, 0.8829], ["Sr", 0.1615, 0.8542, 0.8557], ["O", 0.1623, 0.8443, 0.9235], ["Sr", 0.9504, 0.4558, 0.6499], ["Zr", 0.9363, 0.0367, 0.7469], ["Sr", 0.1311, 0.0229, 0.5455], ["O", 0.057, 0.1919, 0.9628], ["O", 0.8591, 0.7274, 0.5041], ["O", 0.1392, 0.3461, 0.6531], ["Sr", 0.0852, 0.1351, 0.6706], ["O", 0.3395, 0.0619, 0.5131], ["Zr", 0.1774, 0.6653, 0.9259], ["Sr", 0.6889, 0.8353, 0.5325], ["O", 0.5451, 0.7776, 0.4807], ["Sr", 0.2284, 0.9379, 0.7606], ["O", 0.4585, 0.9879, 0.4202], ["O", 0.298, 0.2492, 0.4291], ["Sr", 0.5068, 0.0054, 0.6233], ["N", 0.8478, 0.0941, 0.7962], ["O", 0.4881, 0.2645, 0.5041], ["O", 0.3011, 0.5324, 0.9514], ["Sr", 0.395, 0.8709, 0.921], ["O", 0.5132, 0.5294, 0.8903], ["N", 0.1117, 0.6226, 0.9821], ["Sr", 0.7812, 0.5752, 0.4619], ["O", 0.9311, 0.771, 0.9634], ["O", 0.4407, 0.9365, 0.7406], ["Sr", 0.4088, 0.1584, 0.7111], ["Sr", 0.8529, 0.8612, 0.8229], ["O", 0.9592, 0.492, 0.427], ["O", 0.633, 0.6706, 0.7149], ["Sr", 0.9862, 0.272, 0.4408], ["Sr", 0.4972, 0.4363, 0.5432], ["O", 0.3638, 0.6033, 0.514], ["Zr", 0.4571, 0.6287, 0.4675], ["O", 0.8379, 0.2725, 0.6095], ["N", 0.8407, 0.0683, 0.6973], ["O", 0.0108, 0.5057, 0.7738], ["Sr", 0.8345, 0.0123, 0.6206], ["O", 0.309, 0.7471, 0.4302], ["O", 0.6237, 0.1253, 0.3944], ["N", 0.6928, 0.5136, 0.9507], ["O", 0.0887, 0.5624, 0.8899], ["N", 0.0444, 0.2259, 0.5086], ["Sr", 0.5197, 0.9875, 0.8028], ["Sr", 0.2183, 0.8489, 0.6402], ["Sr", 0.2854, 0.2093, 0.945], ["Zr", 0.0528, 0.6821, 0.7584], ["N", 0.6109, 0.1904, 0.7494], ["O", 0.3003, 0.0218, 0.8234], ["O", 0.6293, 0.6206, 0.3943], ["N", 0.4641, 0.3399, 0.9632], ["Sr", 0.9948, 0.7585, 0.5594], ["Sr", 0.2408, 0.584, 0.5844], ["O", 0.0243, 0.5546, 0.5904], ["Sr", 0.0193, 0.379, 0.9219], ["N", 0.8895, 0.3593, 0.9797]]}, "definitions": "The barrier for holes is the channel's valence edge less the insulator's, and that for electrons is the insulator's conduction edge less the channel's. By our own rule, the glass's valence edge passes over one filled level for every 20 anions, which in oxides usually puts it 0.2 to 0.7 eV under the highest, and with nitrogen can put it further. Its conduction edge passes over up to as many empty levels that are spread over fewer than ten atoms.", "notes_on_the_results": {"why_null": "Most of this design's stacks have no gap, so charge can cross their interfaces and pin the line-up. The mean barriers are left null, as are those of each stack with no gap."}, "run_times": ["r²SCAN and HSE06 on the channel's crystal in our DFT code (8 atoms): 120 s on 16 vCPUs (Intel Xeon).", "melt, quench and vibrations of the glass with PET-MAD, 6 runs (96 atoms): 698 to 1,568 s each on 4 vCPUs (AMD EPYC, Intel Xeon).", "r²SCAN relaxation of the glass in our DFT code, with no result: 223 s on 16 vCPUs (AMD EPYC).", "r²SCAN relaxation of the glass in our DFT code, 5 runs (96 atoms): 232 to 1,030 s each on 16 vCPUs (AMD EPYC, Intel Xeon).", "levels of the glass in our DFT code, once with HSE06 and twice with dielectric-dependent PBE0, 5 runs (96 atoms): 337 to 606 s each on 16 vCPUs (AMD EPYC, Intel Xeon).", "melt and quench of the insulator on the channel with PET-MAD, 10 runs (218 atoms): 404 to 1,554 s each on 16 vCPUs (AMD EPYC, Intel Xeon).", "r²SCAN relaxation of the stack in our DFT code, 10 runs (218 atoms): 232 to 1,118 s each on 16 vCPUs (AMD EPYC, Intel Xeon)."]}